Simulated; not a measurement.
{"formula": "AgSn2Se3S", "space_group": "R-3m", "property": "Mössbauer parameters", "of": {"nucleus": "119Sn"}, "method": {"name": "r²SCAN+rVV10", "program": "dft", "known_error": "In our tests its isomer shifts missed 27 measured ones by 0.12 mm/s on average, and its splittings were typically a quarter off, and too large for tin(II)."}, "notes": ["The parameters are for atoms at rest. Velocities are for the γ ray of 23.87 keV. The splitting has the sign of eQVzz, for the excited level's tabulated quadrupole moment Q of −132 mb (Stone, IAEA, INDC(NDS)-0833, 2021). A site's number counts its element's sites in the structure's order.", "The isomer shift is against CaSnO₃ or SnO₂, from the density at the nucleus by a straight line that is fitted to the measured shifts of 27 sites. How well it ranks similar crystals hasn't been tested.", "Spin–orbit coupling is left out, which can move the gradients at and beside Sn. In our tests it moved some heavy elements' by next to nothing, and Bi's in Bi₂Se₃ by over half.", "Where the asymmetry is near 1, the signs and Vzz's axis say little."], "values": {"sites": {"Sn1": {"isomer_shift_mm_per_s": 2.05, "quadrupole_splitting_mm_per_s": 0.09, "Vzz_1e21_V_per_m2": -1.09, "asymmetry": 0, "Vzz_axis": "along c"}, "Sn2": {"isomer_shift_mm_per_s": 2.15, "quadrupole_splitting_mm_per_s": -0.19, "Vzz_1e21_V_per_m2": 2.1, "asymmetry": 0.86, "Vzz_axis": "at 23° to its shortest bond (to S)"}}, "mean_isomer_shift_mm_per_s": 2.12}, "structure": {"cell": {"a": 7.897, "c": 19.683}, "sites": [["Ag", "6c", 0, 0, 0.3591], ["Sn", "3a", 0, 0, 0], ["Sn", "9d", 0.5, 0, 0.5], ["Se", "18h", 0.1619, 0.8381, 0.0841], ["S", "6c", 0, 0, 0.2364]], "relaxed_in": "r²SCAN+rVV10", "starting_structure": "a calculated one from the Alexandria database"}, "ground_state": {"method": "r²SCAN+rVV10", "program": "dft", "energy_above_hull_meV_per_atom": 55, "magnetic_order": "none"}, "notes_on_the_results": {"notes": ["By Löwdin's projections, Sn1's valence shell holds 1.43 s and 1.99 p electrons, of which the p orbital along the axis of Vzz holds 0.67 electrons, and the two across it 0.66 each on average; Sn2's valence shell holds 1.45 s and 1.93 p electrons, of which the p orbital along the axis of Vzz holds 0.62 electrons, and the two across it 0.65 each on average. These counts move charge from anions to cations, so they compare only between sites with like neighbours, and to about 0.03 electron. In our tests an imbalance of under 0.2 electron followed the gradient poorly. In a few test crystals an s electron was worth about +3.6 mm/s of shift, and a p electron −0.4."]}, "run_times": {"this_property": ["r²SCAN+rVV10 single point with electric field gradients, 2 runs (14 atoms): 10 s (8×8×8 k-mesh) and 19 s (320 k-points) on 16 vCPUs.", "r²SCAN+rVV10 single point (14 atoms, 320 k-points): 28 s on 16 vCPUs (Intel Xeon).", "Together these used 15 vCPU-minutes."]}}